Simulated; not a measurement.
{"formula": "CdC2O4", "space_group": "P2_1/c", "property": "effective masses", "method": {"name": "r²SCAN without spin–orbit coupling or phonons, as the bare bands' conductivity masses, averaged over each edge's carriers at 300 K", "program": "The DFT code and BoltzTraP2 26.3.1"}, "notes": ["A carrier's mass is the harmonic mean over directions.", "The distance to the next band is the least at one k-point, among the states within 0.1 eV of the edge.", "Coordinates of k are in the reciprocal axes of the conventional cell.", "The remaining notes are on the crystal's structure and ground state.", "The gap in r²SCAN is typically 20 to 30% too narrow, by our tests."], "caution": "Some of these results are doubtful; see the notes after them.", "values": {"electron_mass_mₑ": 4.6, "electron_masses_by_direction_mₑ": {"along c": 2.2, "along b": 5.4, "normal to the bc plane": 38}, "electron_density_of_states_mass_mₑ": 7.3, "effective_density_of_conduction_states_at_300_K_per_cm3": 5e+20, "conduction_bottom_at": "zone-boundary point k = (0.5, 0, 0)", "distance_to_the_next_conduction_band_eV": 0.0, "hole_mass_mₑ": 2.0, "hole_masses_by_direction_mₑ": {"at 2° from [101]": 0.89, "along b": 5.2, "at 8° from [10−1]": 6.0}, "hole_density_of_states_mass_mₑ": 7.8, "effective_density_of_valence_states_at_300_K_per_cm3": 5.5e+20, "valence_top_at": "near k = (0.33, 0.33, −0.33)", "distance_to_the_next_valence_band_eV": 0.0}, "structure": {"cell": {"a": 5.829, "b": 5.295, "c": 6.356, "beta": 122.77}, "sites": [["Cd", "2a", 0, 0, 0], ["C", "4e", 0.4552, 0.1209, 0.5382], ["O", "4e", 0.2121, 0.1941, 0.3909], ["O", "4e", 0.3741, 0.7284, 0.7625]], "relaxed_in": "r²SCAN", "starting_structure": "a measured one from the Crystallography Open Database"}, "ground_state": {"method": "r²SCAN", "program": "dft", "energy_above_hull_meV_per_atom": 86, "magnetic_order": "none"}, "notes_on_the_results": {"on_the_method": {"known_error": "We have no test on bands as narrow as its electrons', whose masses depend strongly on the functional, and whose real carriers often hop as small polarons, while in our tests the holes' masses of nine semiconductors were 13% off HSE06's."}}, "run_times": {"this_property": ["r²SCAN single point with band energies, 5 runs (14 atoms, 64 k-points): from 9 s (bands at 102 k-points) to 13 s (bands at 320 k-points) on 16 vCPUs (AMD EPYC), summing to 54 s.", "r²SCAN single point with band energies (14 atoms, 64 k-points, bands at 1 k-point): 7 s on 4 vCPUs (AMD EPYC).", "BoltzTraP2, band interpolation and Boltzmann transport (14 atoms, 5 bands, 616 irreducible k-points): 7 s on 4 vCPUs (AMD EPYC).", "Together these used 15 vCPU-minutes."]}}